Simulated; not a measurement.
{"formula": "MgGa7", "space_group": "Fm-3m", "property": "relaxed structure and formation energy", "method": {"name": "r²SCAN", "program": "dft", "known_error": "On alloys and other crystals with few anions or none in our tests, it missed measured formation enthalpies by 0.05 eV per atom and volumes by 1.5% on average. Its competing phases and elements may have used any of our builds. Put on one zero, their energies agreed within 0.13 meV per atom in nine of ten, but about one magnetic run in fifty ended in another state."}, "notes": ["A learned potential took the relaxation's first steps, and DFT finished it. No distortion of lower symmetry was looked for, except any that an order of spins or orbitals brings, so the crystal may be unstable against one.", "The hull is built from a list of measured and predicted phases of these elements, in the same method. Most of those were relaxed by a learned potential and then loosely by DFT, which in a few left the potential's cell as it was.", "The states at the Fermi level are averaged over about 0.1 eV.", "A label such as Ga1 counts that element's sites, in the structure's order.", "The formation energy is relative to hcp Mg and α-Ga.", "Our list of phases has no other structure of this formula, so none was compared."], "structure": {"cell": {"a": 8.303}, "sites": [["Mg", "4a", 0, 0, 0], ["Ga", "4b", 0.5, 0.5, 0.5], ["Ga", "24d", 0, 0.25, 0.25]], "relaxed_in": "r²SCAN", "before_relaxation": {"source": "a calculated one from the Alexandria database", "space_group": "Fm-3m", "cell": {"a": 8.43}, "sites": [["Mg", "4a", 0, 0, 0], ["Ga", "4b", 0.5, 0.5, 0.5], ["Ga", "24d", 0, 0.25, 0.25]]}}, "values": {"formation_energy_eV_per_atom": 0.051, "energy_above_hull_meV_per_atom": 111, "cohesive_energy_eV_per_atom": 2.65, "band_gap_eV": 0.0, "states_at_fermi_level_per_eV_per_atom": 0.37, "unenhanced_sommerfeld_coefficient_mJ_per_K2_per_mol_of_atoms": 0.86, "density_g_per_cm3": 5.95, "volume_Å3_per_atom": 17.89, "magnetic_order": "none", "dimensions_of_bonding": 3, "is_polar": false, "nearest_neighbours_Å": {"Ga–Ga": 2.94, "Mg–Ga": 2.94}, "neighbours": {"Mg": "12 Ga at 2.94 Å [cuboctahedron]", "Ga1": "12 Ga at 2.94 Å [cuboctahedron]", "Ga2": "2 Mg at 2.94 Å and 10 Ga at 2.94 Å [cuboctahedron]"}, "lowest_mixture_of_other_formulas": [{"formula": "Ga", "share_of_atoms": 0.562}, {"formula": "Mg2Ga5", "space_group": "I4/mmm", "share_of_atoms": 0.438, "formation_energy_eV_per_atom": -0.137, "structure_is_from": "the Materials Project"}], "energy_above_that_mixture_meV_per_atom": 111}, "notes_on_the_results": {"notes": ["The relaxed crystal is itself among the listed phases, one from Alexandria.", "No moments survive from a start with parallel spins."]}, "run_times": {"relaxation_and_ground_state": ["The learned potential PET-MAD, first guess at the structure, which DFT may not use (8 atoms): 18 s on 4 vCPUs (AMD EPYC).", "r²SCAN single point, 3 runs (8 atoms): from 5 s (6×6×6 k-mesh, light settings) to 10 s (4×4×4 k-mesh, spin-polarised) on 4 vCPUs (AMD EPYC), summing to 22 s.", "r²SCAN relaxation (8 atoms, 7×7×7 k-mesh, 5 steps): 11 s on 4 vCPUs (AMD EPYC).", "r²SCAN relaxation (8 atoms, 9×9×9 k-mesh, 4 steps): 7 s on 16 vCPUs (AMD EPYC).", "r²SCAN single point with band energies (8 atoms, 7×7×7 k-mesh, bands at 68 k-points): 11 s on 4 vCPUs (AMD EPYC).", "Together these used 6.0 vCPU-minutes."]}}